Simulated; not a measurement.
{"material": "amorphous Sc₀.₈B₀.₂O₁.₅ on 4H-SiC", "family": "amorphous insulators on GaN and silicon carbide", "design": {"channel": "4H-SiC", "host": "Sc", "guest": "B", "share": 0.2, "nitrogen": 0}, "what": "one periodic stack of amorphous Sc₀.₈B₀.₂O₁.₅ and 4H-SiC(0001), with two interfaces", "formula": "Sc32B8C120H24O72Si120", "method": "Quenched from the melt with the learned potential PET-MAD, and partly relaxed in r²SCAN with the channel's inner planes held. The barriers use this stack's line-up, HSE06 edges for the channel, and dielectric-dependent PBE0 edges for the vibrating glass. The channel is two mirrored halves, whose backs are capped with hydrogen and face each other across a gap.", "check_against_measurements": {"summary": "Barriers for holes were compared with 18 photoemission values from three groups, mostly of simple oxides on GaN. A change of insulator within one group's values was 0.63 eV off, against 1.03 eV for predicting no change, but among the metal oxides alone it was hardly better than predicting no change. Barriers for electrons failed the same check (1.6 eV off, no better than no change), and oxynitrides, the interface's own dipole and the other properties are unchecked.", "properties": {"barrier for holes": {"bar": "missed, with an error in a change of 0.63 eV, where 0.5 was allowed and predicting no change gives 1.03", "least_change_taken_as_resolved": "0.65 eV"}}, "failed": {"barrier for electrons": "an error in a change of 1.63 eV, against a bar of 0.50 and 1.60 for predicting no change"}}, "known_limit": "Against 12 measured cases on GaN and SiC, ten of this method's conduction edges were within about 0.8 eV, as often high as low. MgO's was about 3 eV too low, and that of an oxide of Al and Ti 1.5 eV too high. So a change in the barrier for electrons between insulators was no better than predicting none.", "caveats": ["By our own rule, a cell is partly crystallised if its cations' strongest Bragg peak is over half a perfect crystal's. Glassy ones have 0.15 to 0.4 of it, and some lie between.", "The hybrid's gaps of these glasses can miss those of real films by about 2 eV either way. Silica's is 9.9 eV against a measured 8.9 (Afanas'ev and Stesmans, 2000), and MgO's barriers on GaN are 2.3 eV for holes and 0.1 for electrons, against a measured 1.2 and 2.8 (Supardan and colleagues, 2019)."], "quench_ps": 13.8, "partly_crystallised": false, "strongest_bragg_peak_of_the_cations": 0.248, "barriers_ev": {"electrons": 0.823, "holes": 2.471}, "r2scan_gap_at_one_k_point_ev": 2.747, "largest_force_left_ev_angstrom": 0.066, "structure_from_learned_potential": {"lattice_angstrom": [[9.228, 5.328, 0.0], [-9.228, 5.328, 0.0], [0.0, 0.0, 43.762]], "sites_fractional": [["Si", 0.0015, 0.5011, 0.6263], ["Si", 0.1725, 0.8298, 0.6271], ["Si", 0.0067, 0.0039, 0.6268], ["Si", 0.1687, 0.3395, 0.6247], ["Si", 0.3352, 0.6619, 0.628], ["Si", 0.3279, 0.1622, 0.6271], ["Si", 0.5009, 0.498, 0.6269], ["Si", 0.6682, 0.8327, 0.6271], ["Si", 0.5024, 0.0017, 0.6258], ["Si", 0.67, 0.3333, 0.6268], ["Si", 0.8346, 0.6687, 0.6277], ["Si", 0.8361, 0.1679, 0.6249], ["C", 0.1698, 0.6645, 0.6121], ["C", 0.334, 0.9996, 0.6121], ["C", 0.1678, 0.1693, 0.6119], ["C", 0.3375, 0.5011, 0.6111], ["C", 0.5006, 0.8326, 0.6132], ["C", 0.4993, 0.329, 0.6135], ["C", 0.668, 0.666, 0.6125], ["C", 0.8373, 0.9997, 0.6125], ["C", 0.6687, 0.167, 0.6114], ["C", 0.8344, 0.5021, 0.6125], ["C", 0.0044, 0.8346, 0.6136], ["C", 0.0002, 0.3351, 0.611], ["Si", 0.1674, 0.6662, 0.569], ["Si", 0.3333, 0.9999, 0.5689], ["Si", 0.1668, 0.167, 0.5686], ["Si", 0.3343, 0.5007, 0.5686], ["Si", 0.4997, 0.8327, 0.5693], ["Si", 0.4996, 0.3322, 0.5694], ["Si", 0.6668, 0.6664, 0.5692], ["Si", 0.8342, 0.9997, 0.5689], ["Si", 0.6668, 0.1669, 0.5685], ["Si", 0.8334, 0.5006, 0.5691], ["Si", 0.0006, 0.8334, 0.5694], ["Si", 0.9999, 0.334, 0.5683], ["C", 0.1667, 0.5, 0.5544], ["C", 0.3333, 0.8333, 0.5544], ["C", 0.1667, 1.0, 0.5544], ["C", 0.3333, 0.3333, 0.5544], ["C", 0.5, 0.6667, 0.5544], ["C", 0.5, 0.1667, 0.5544], ["C", 0.6667, 0.5, 0.5544], ["C", 0.8333, 0.8333, 0.5544], ["C", 0.6667, 1.0, 0.5544], ["C", 0.8333, 0.3333, 0.5544], ["C", 0.0, 0.6667, 0.5544], ["C", 0.0, 0.1667, 0.5544], ["Si", 0.1667, 0.5, 0.5111], ["Si", 0.3333, 0.8333, 0.5111], ["Si", 0.1667, 1.0, 0.5111], ["Si", 0.3333, 0.3333, 0.5111], ["Si", 0.5, 0.6667, 0.5111], ["Si", 0.5, 0.1667, 0.5111], ["Si", 0.6667, 0.5, 0.5111], ["Si", 0.8333, 0.8333, 0.5111], ["Si", 0.6667, 1.0, 0.5111], ["Si", 0.8333, 0.3333, 0.5111], ["Si", 0.0, 0.6667, 0.5111], ["Si", 0.0, 0.1667, 0.5111], ["C", 0.1667, 0.6667, 0.4967], ["C", 0.3333, 0.0, 0.4967], ["C", 0.1667, 0.1667, 0.4967], ["C", 0.3333, 0.5, 0.4967], ["C", 0.5, 0.8333, 0.4967], ["C", 0.5, 0.3333, 0.4967], ["C", 0.6667, 0.6667, 0.4967], ["C", 0.8333, 0.0, 0.4967], ["C", 0.6667, 0.1667, 0.4967], ["C", 0.8333, 0.5, 0.4967], ["C", 0.0, 0.8333, 0.4967], ["C", 0.0, 0.3333, 0.4967], ["Si", 0.1667, 0.6667, 0.4536], ["Si", 0.3333, 0.0, 0.4536], ["Si", 0.1667, 0.1667, 0.4536], ["Si", 0.3333, 0.5, 0.4536], ["Si", 0.5, 0.8333, 0.4536], ["Si", 0.5, 0.3333, 0.4536], ["Si", 0.6667, 0.6667, 0.4536], ["Si", 0.8333, 0.0, 0.4536], ["Si", 0.6667, 0.1667, 0.4536], ["Si", 0.8333, 0.5, 0.4536], ["Si", 0.0, 0.8333, 0.4536], ["Si", 0.0, 0.3333, 0.4536], ["C", 1.0, 0.5, 0.4393], ["C", 0.1667, 0.8333, 0.4393], ["C", 0.0, 0.0, 0.4393], ["C", 0.1667, 0.3333, 0.4393], ["C", 0.3333, 0.6667, 0.4393], ["C", 0.3333, 0.1667, 0.4393], ["C", 0.5, 0.5, 0.4393], ["C", 0.6667, 0.8333, 0.4393], ["C", 0.5, 1.0, 0.4393], ["C", 0.6667, 0.3333, 0.4393], ["C", 0.8333, 0.6667, 0.4393], ["C", 0.8333, 0.1667, 0.4393], ["Si", 1.0, 0.5, 0.3961], ["Si", 0.1667, 0.8333, 0.3961], ["Si", 0.0, 0.0, 0.3961], ["Si", 0.1667, 0.3333, 0.3961], ["Si", 0.3333, 0.6667, 0.3961], ["Si", 0.3333, 0.1667, 0.3961], ["Si", 0.5, 0.5, 0.3961], ["Si", 0.6667, 0.8333, 0.3961], ["Si", 0.5, 1.0, 0.3961], ["Si", 0.6667, 0.3333, 0.3961], ["Si", 0.8333, 0.6667, 0.3961], ["Si", 0.8333, 0.1667, 0.3961], ["C", 0.1667, 0.6667, 0.3817], ["C", 0.3333, 0.0, 0.3817], ["C", 0.1667, 0.1667, 0.3817], ["C", 0.3333, 0.5, 0.3817], ["C", 0.5, 0.8333, 0.3817], ["C", 0.5, 0.3333, 0.3817], ["C", 0.6667, 0.6667, 0.3817], ["C", 0.8333, 0.0, 0.3817], ["C", 0.6667, 0.1667, 0.3817], ["C", 0.8333, 0.5, 0.3817], ["C", 0.0, 0.8333, 0.3817], ["C", 0.0, 0.3333, 0.3817], ["H", 0.1667, 0.6667, 0.3572], ["H", 0.3333, 0.0, 0.3572], ["H", 0.1667, 0.1667, 0.3572], ["H", 0.3333, 0.5, 0.3572], ["H", 0.5, 0.8333, 0.3572], ["H", 0.5, 0.3333, 0.3572], ["H", 0.6667, 0.6667, 0.3572], ["H", 0.8333, 0.0, 0.3572], ["H", 0.6667, 0.1667, 0.3572], ["H", 0.8333, 0.5, 0.3572], ["H", 0.0, 0.8333, 0.3572], ["H", 0.0, 0.3333, 0.3572], ["Si", 0.9974, 0.5009, 0.9986], ["Si", 0.1643, 0.8392, 0.0004], ["Si", 0.0003, 0.0007, 1.0], ["Si", 0.166, 0.3369, 0.9979], ["Si", 0.3334, 0.6702, 0.9998], ["Si", 0.334, 0.1726, 0.9995], ["Si", 0.4989, 0.503, 0.9988], ["Si", 0.6673, 0.8382, 0.9999], ["Si", 0.4984, 0.0022, 0.9991], ["Si", 0.6626, 0.3328, 1.0], ["Si", 0.8282, 0.668, 0.9993], ["Si", 0.8347, 0.1715, 0.9983], ["C", 0.1643, 0.6699, 0.013], ["C", 0.333, 0.004, 0.014], ["C", 0.1656, 0.1695, 0.0135], ["C", 0.3322, 0.5017, 0.0136], ["C", 0.5002, 0.837, 0.0142], ["C", 0.4988, 0.337, 0.0143], ["C", 0.6641, 0.6693, 0.014], ["C", 0.8354, 0.0045, 0.0134], ["C", 0.6664, 0.1674, 0.0138], ["C", 0.8317, 0.502, 0.0137], ["C", 0.9964, 0.8335, 0.0145], ["C", 0.0003, 0.3365, 0.0134], ["Si", 0.1659, 0.667, 0.057], ["Si", 0.3336, 0.0009, 0.0573], ["Si", 0.1665, 0.1674, 0.057], ["Si", 0.3331, 0.4999, 0.057], ["Si", 0.5002, 0.834, 0.0573], ["Si", 0.4997, 0.3341, 0.0574], ["Si", 0.6659, 0.6668, 0.0573], ["Si", 0.8339, 0.0011, 0.0571], ["Si", 0.6668, 0.1666, 0.0571], ["Si", 0.8332, 0.5004, 0.057], ["Si", 0.9991, 0.8331, 0.0576], ["Si", 0.0001, 0.3338, 0.0569], ["C", 0.1667, 0.5, 0.0718], ["C", 0.3333, 0.8333, 0.0718], ["C", 0.1667, 1.0, 0.0718], ["C", 0.3333, 0.3333, 0.0718], ["C", 0.5, 0.6667, 0.0718], ["C", 0.5, 0.1667, 0.0718], ["C", 0.6667, 0.5, 0.0718], ["C", 0.8333, 0.8333, 0.0718], ["C", 0.6667, 1.0, 0.0718], ["C", 0.8333, 0.3333, 0.0718], ["C", 0.0, 0.6667, 0.0718], ["C", 0.0, 0.1667, 0.0718], ["Si", 0.1667, 0.5, 0.1151], ["Si", 0.3333, 0.8333, 0.1151], ["Si", 0.1667, 1.0, 0.1151], ["Si", 0.3333, 0.3333, 0.1151], ["Si", 0.5, 0.6667, 0.1151], ["Si", 0.5, 0.1667, 0.1151], ["Si", 0.6667, 0.5, 0.1151], ["Si", 0.8333, 0.8333, 0.1151], ["Si", 0.6667, 1.0, 0.1151], ["Si", 0.8333, 0.3333, 0.1151], ["Si", 0.0, 0.6667, 0.1151], ["Si", 0.0, 0.1667, 0.1151], ["C", 0.1667, 0.6667, 0.1295], ["C", 0.3333, 0.0, 0.1295], ["C", 0.1667, 0.1667, 0.1295], ["C", 0.3333, 0.5, 0.1295], ["C", 0.5, 0.8333, 0.1295], ["C", 0.5, 0.3333, 0.1295], ["C", 0.6667, 0.6667, 0.1295], ["C", 0.8333, 0.0, 0.1295], ["C", 0.6667, 0.1667, 0.1295], ["C", 0.8333, 0.5, 0.1295], ["C", 0.0, 0.8333, 0.1295], ["C", 0.0, 0.3333, 0.1295], ["Si", 0.1667, 0.6667, 0.1726], ["Si", 0.3333, 0.0, 0.1726], ["Si", 0.1667, 0.1667, 0.1726], ["Si", 0.3333, 0.5, 0.1726], ["Si", 0.5, 0.8333, 0.1726], ["Si", 0.5, 0.3333, 0.1726], ["Si", 0.6667, 0.6667, 0.1726], ["Si", 0.8333, 0.0, 0.1726], ["Si", 0.6667, 0.1667, 0.1726], ["Si", 0.8333, 0.5, 0.1726], ["Si", 0.0, 0.8333, 0.1726], ["Si", 0.0, 0.3333, 0.1726], ["C", 1.0, 0.5, 0.1869], ["C", 0.1667, 0.8333, 0.1869], ["C", 0.0, 0.0, 0.1869], ["C", 0.1667, 0.3333, 0.1869], ["C", 0.3333, 0.6667, 0.1869], ["C", 0.3333, 0.1667, 0.1869], ["C", 0.5, 0.5, 0.1869], ["C", 0.6667, 0.8333, 0.1869], ["C", 0.5, 1.0, 0.1869], ["C", 0.6667, 0.3333, 0.1869], ["C", 0.8333, 0.6667, 0.1869], ["C", 0.8333, 0.1667, 0.1869], ["Si", 1.0, 0.5, 0.2301], ["Si", 0.1667, 0.8333, 0.2301], ["Si", 0.0, 0.0, 0.2301], ["Si", 0.1667, 0.3333, 0.2301], ["Si", 0.3333, 0.6667, 0.2301], ["Si", 0.3333, 0.1667, 0.2301], ["Si", 0.5, 0.5, 0.2301], ["Si", 0.6667, 0.8333, 0.2301], ["Si", 0.5, 1.0, 0.2301], ["Si", 0.6667, 0.3333, 0.2301], ["Si", 0.8333, 0.6667, 0.2301], ["Si", 0.8333, 0.1667, 0.2301], ["C", 0.1667, 0.6667, 0.2446], ["C", 0.3333, 0.0, 0.2446], ["C", 0.1667, 0.1667, 0.2446], ["C", 0.3333, 0.5, 0.2446], ["C", 0.5, 0.8333, 0.2446], ["C", 0.5, 0.3333, 0.2446], ["C", 0.6667, 0.6667, 0.2446], ["C", 0.8333, 0.0, 0.2446], ["C", 0.6667, 0.1667, 0.2446], ["C", 0.8333, 0.5, 0.2446], ["C", 0.0, 0.8333, 0.2446], ["C", 0.0, 0.3333, 0.2446], ["H", 0.1667, 0.6667, 0.269], ["H", 0.3333, 0.0, 0.269], ["H", 0.1667, 0.1667, 0.269], ["H", 0.3333, 0.5, 0.269], ["H", 0.5, 0.8333, 0.269], ["H", 0.5, 0.3333, 0.269], ["H", 0.6667, 0.6667, 0.269], ["H", 0.8333, 0.0, 0.269], ["H", 0.6667, 0.1667, 0.269], ["H", 0.8333, 0.5, 0.269], ["H", 0.0, 0.8333, 0.269], ["H", 0.0, 0.3333, 0.269], ["O", 0.9839, 0.4892, 0.9608], ["O", 0.529, 0.8656, 0.8426], ["Sc", 0.6678, 0.0179, 0.9326], ["B", 0.1643, 0.0927, 0.6853], ["O", 0.8711, 0.0511, 0.7143], ["O", 0.3581, 0.6996, 0.7845], ["Sc", 0.4804, 0.808, 0.7468], ["Sc", 0.676, 0.1652, 0.6906], ["Sc", 0.3423, 0.6918, 0.9203], ["Sc", 0.178, 0.6539, 0.6939], ["B", 0.7684, 0.3995, 0.8125], ["O", 0.738, 0.2696, 0.7985], ["Sc", 0.2295, 0.1665, 0.7451], ["O", 0.6854, 0.3359, 0.6643], ["O", 0.5625, 0.1315, 0.8441], ["O", 0.6746, 0.8473, 0.9625], ["O", 0.8144, 0.6639, 0.9617], ["O", 0.8217, 0.3547, 0.9071], ["O", 0.1614, 0.8674, 0.9626], ["O", 0.3888, 0.5307, 0.9049], ["O", 0.8615, 0.5196, 0.7944], ["Sc", 0.6432, 0.6837, 0.933], ["O", 0.292, 0.1313, 0.6648], ["O", 0.7224, 0.5639, 0.9052], ["B", 0.9694, 0.093, 0.8368], ["B", 0.1561, 0.4321, 0.7499], ["Sc", 0.2295, 0.4579, 0.8727], ["O", 0.9184, 0.688, 0.8688], ["O", 0.2878, 0.8304, 0.8987], ["O", 0.5491, 0.0767, 0.9022], ["O", 0.6391, 0.0141, 0.727], ["O", 0.6439, 0.8875, 0.7839], ["O", 0.4992, 0.5064, 0.9607], ["Sc", 0.8725, 0.979, 0.7845], ["Sc", 0.6563, 0.0576, 0.8149], ["Sc", 0.3446, 0.9829, 0.6933], ["O", 0.4923, 0.4888, 0.6638], ["O", 0.3285, 0.6421, 0.6655], ["O", 0.4457, 0.364, 0.7289], ["Sc", 0.3853, 0.0682, 0.9289], ["Sc", 0.8576, 0.3657, 0.7596], ["B", 0.783, 0.0708, 0.7348], ["O", 0.2217, 0.8579, 0.8381], ["O", 0.6787, 0.8359, 0.664], ["O", 0.0401, 0.1707, 0.8112], ["O", 0.8273, 0.8143, 0.8999], ["O", 0.6877, 0.4237, 0.7306], ["O", 0.6615, 0.7087, 0.8467], ["Sc", 0.5092, 0.6865, 0.8149], ["Sc", 0.2516, 0.3144, 0.8045], ["O", 0.1371, 0.5404, 0.9025], ["O", 0.8437, 0.1485, 0.7613], ["Sc", 0.1673, 0.6545, 0.8], ["O", 0.8369, 0.6752, 0.6657], ["O", 0.4917, 0.645, 0.7262], ["O", 0.1521, 0.9921, 0.9194], ["O", 0.8382, 0.1732, 0.6623], ["Sc", 0.0066, 0.262, 0.6935], ["Sc", 0.8282, 0.8579, 0.6912], ["O", 0.0235, 0.0139, 0.666], ["Sc", 0.8043, 0.4817, 0.9392], ["O", 0.655, 0.3297, 0.963], ["O", 0.1657, 0.3544, 0.6614], ["O", 0.8136, 0.7472, 0.7303], ["Sc", 0.7787, 0.6435, 0.8239], ["Sc", 0.6202, 0.5795, 0.7461], ["Sc", 0.3559, 0.4738, 0.6943], ["O", 0.014, 0.9879, 0.9617], ["O", 0.0025, 0.5091, 0.6641], ["O", 0.1657, 0.3386, 0.9603], ["Sc", 0.0082, 0.054, 0.9022], ["Sc", 0.698, 0.8792, 0.8721], ["O", 0.717, 0.4228, 0.8389], ["O", 0.0445, 0.0022, 0.7604], ["O", 0.3357, 0.1809, 0.9621], ["O", 0.3437, 0.4774, 0.8329], ["Sc", 0.1113, 0.688, 0.8725], ["O", 0.132, 0.2784, 0.9017], ["O", 0.1684, 0.4641, 0.7186], ["O", 0.1943, 0.823, 0.6642], ["O", 0.4466, 0.2569, 0.905], ["O", 0.5035, 0.1798, 0.7151], ["O", 0.2152, 0.3517, 0.7607], ["O", 0.2915, 0.1621, 0.7906], ["O", 0.1749, 0.2125, 0.7027], ["Sc", 0.9962, 0.3432, 0.9285], ["O", 0.8268, 0.0633, 0.9018], ["O", 0.0763, 0.4699, 0.7686], ["O", 0.0392, 0.0577, 0.8575], ["O", 0.136, 0.8064, 0.7778], ["B", 0.8253, 0.6884, 0.8903], ["O", 0.8204, 0.0388, 0.8353], ["Sc", 0.4183, 0.9476, 0.8632], ["Sc", 0.6307, 0.2808, 0.881], ["B", 0.1067, 0.9466, 0.9485], ["O", 0.8388, 0.1741, 0.9606], ["O", 0.6138, 0.5961, 0.7903], ["Sc", 0.3379, 0.3472, 0.9302], ["O", 0.9207, 0.846, 0.8086], ["O", 0.5653, 0.8141, 0.9094], ["O", 0.1438, 0.5684, 0.8422], ["O", 0.334, 0.6763, 0.9633], ["O", 0.007, 0.6374, 0.7187], ["O", 0.8563, 0.3184, 0.7135], ["O", 0.5075, 0.0181, 0.6633], ["B", 0.5436, 0.3175, 0.724], ["Sc", 0.142, 0.9502, 0.8077], ["O", 0.3283, 0.8232, 0.7196], ["Sc", 0.0292, 0.8133, 0.7414], ["Sc", 0.8415, 0.5101, 0.692], ["O", 0.4966, 0.0052, 0.9614], ["O", 0.1666, 0.9919, 0.7095]]}, "structure_after_r2scan": {"lattice_angstrom": [[9.228, 5.328, 0.0], [-9.228, 5.328, 0.0], [0.0, 0.0, 43.762]], "sites_fractional": [["Si", 0.0009, 0.4994, 0.6263], ["Si", 0.1717, 0.8281, 0.6271], ["Si", 0.0059, 0.0023, 0.6265], ["Si", 0.1683, 0.3379, 0.6249], ["Si", 0.3351, 0.6605, 0.628], ["Si", 0.3272, 0.1607, 0.627], ["Si", 0.5006, 0.4967, 0.627], ["Si", 0.6679, 0.8318, 0.6271], ["Si", 0.502, 0.0003, 0.6258], ["Si", 0.6692, 0.3316, 0.6269], ["Si", 0.834, 0.6674, 0.6276], ["Si", 0.8358, 0.1662, 0.6249], ["C", 0.1692, 0.6631, 0.6122], ["C", 0.3337, 0.9983, 0.6123], ["C", 0.1674, 0.1683, 0.6119], ["C", 0.3371, 0.4996, 0.6113], ["C", 0.5003, 0.8315, 0.6133], ["C", 0.499, 0.3278, 0.6137], ["C", 0.6674, 0.665, 0.6126], ["C", 0.8366, 0.9986, 0.6124], ["C", 0.6684, 0.1658, 0.6116], ["C", 0.8339, 0.5008, 0.6127], ["C", 0.004, 0.8333, 0.6136], ["C", 0.9999, 0.3337, 0.6112], ["Si", 0.1673, 0.6659, 0.569], ["Si", 0.3333, 0.9996, 0.5689], ["Si", 0.1668, 0.1669, 0.5686], ["Si", 0.3342, 0.5004, 0.5686], ["Si", 0.4996, 0.8324, 0.5693], ["Si", 0.4995, 0.3319, 0.5694], ["Si", 0.6666, 0.6662, 0.5692], ["Si", 0.8341, 0.9995, 0.5689], ["Si", 0.6668, 0.1667, 0.5686], ["Si", 0.8332, 0.5003, 0.5691], ["Si", 0.0006, 0.8331, 0.5694], ["Si", 0.9999, 0.3337, 0.5684], ["C", 0.1667, 0.5, 0.5544], ["C", 0.3333, 0.8333, 0.5544], ["C", 0.1667, 1.0, 0.5544], ["C", 0.3333, 0.3333, 0.5544], ["C", 0.5, 0.6667, 0.5544], ["C", 0.5, 0.1667, 0.5544], ["C", 0.6667, 0.5, 0.5544], ["C", 0.8333, 0.8333, 0.5544], ["C", 0.6667, 1.0, 0.5544], ["C", 0.8333, 0.3333, 0.5544], ["C", 0.0, 0.6667, 0.5544], ["C", 0.0, 0.1667, 0.5544], ["Si", 0.1667, 0.5, 0.5111], ["Si", 0.3333, 0.8333, 0.5111], ["Si", 0.1667, 1.0, 0.5111], ["Si", 0.3333, 0.3333, 0.5111], ["Si", 0.5, 0.6667, 0.5111], ["Si", 0.5, 0.1667, 0.5111], ["Si", 0.6667, 0.5, 0.5111], ["Si", 0.8333, 0.8333, 0.5111], ["Si", 0.6667, 1.0, 0.5111], ["Si", 0.8333, 0.3333, 0.5111], ["Si", 0.0, 0.6667, 0.5111], ["Si", 0.0, 0.1667, 0.5111], ["C", 0.1667, 0.6667, 0.4967], ["C", 0.3333, 0.0, 0.4967], ["C", 0.1667, 0.1667, 0.4967], ["C", 0.3333, 0.5, 0.4967], ["C", 0.5, 0.8333, 0.4967], ["C", 0.5, 0.3333, 0.4967], ["C", 0.6667, 0.6667, 0.4967], ["C", 0.8333, 0.0, 0.4967], ["C", 0.6667, 0.1667, 0.4967], ["C", 0.8333, 0.5, 0.4967], ["C", 0.0, 0.8333, 0.4967], ["C", 0.0, 0.3333, 0.4967], ["Si", 0.1667, 0.6667, 0.4536], ["Si", 0.3333, 0.0, 0.4536], ["Si", 0.1667, 0.1667, 0.4536], ["Si", 0.3333, 0.5, 0.4536], ["Si", 0.5, 0.8333, 0.4536], ["Si", 0.5, 0.3333, 0.4536], ["Si", 0.6667, 0.6667, 0.4536], ["Si", 0.8333, 0.0, 0.4536], ["Si", 0.6667, 0.1667, 0.4536], ["Si", 0.8333, 0.5, 0.4536], ["Si", 0.0, 0.8333, 0.4536], ["Si", 0.0, 0.3333, 0.4536], ["C", 1.0, 0.5, 0.4393], ["C", 0.1667, 0.8333, 0.4393], ["C", 0.0, 0.0, 0.4393], ["C", 0.1667, 0.3333, 0.4393], ["C", 0.3333, 0.6667, 0.4393], ["C", 0.3333, 0.1667, 0.4393], ["C", 0.5, 0.5, 0.4393], ["C", 0.6667, 0.8333, 0.4393], ["C", 0.5, 1.0, 0.4393], ["C", 0.6667, 0.3333, 0.4393], ["C", 0.8333, 0.6667, 0.4393], ["C", 0.8333, 0.1667, 0.4393], ["Si", 1.0, 0.5, 0.3961], ["Si", 0.1667, 0.8333, 0.3961], ["Si", 0.0, 0.0, 0.3961], ["Si", 0.1667, 0.3333, 0.3961], ["Si", 0.3333, 0.6667, 0.3961], ["Si", 0.3333, 0.1667, 0.3961], ["Si", 0.5, 0.5, 0.3961], ["Si", 0.6667, 0.8333, 0.3961], ["Si", 0.5, 1.0, 0.3961], ["Si", 0.6667, 0.3333, 0.3961], ["Si", 0.8333, 0.6667, 0.3961], ["Si", 0.8333, 0.1667, 0.3961], ["C", 0.1667, 0.6667, 0.3817], ["C", 0.3333, 0.0, 0.3817], ["C", 0.1667, 0.1667, 0.3817], ["C", 0.3333, 0.5, 0.3817], ["C", 0.5, 0.8333, 0.3817], ["C", 0.5, 0.3333, 0.3817], ["C", 0.6667, 0.6667, 0.3817], ["C", 0.8333, 0.0, 0.3817], ["C", 0.6667, 0.1667, 0.3817], ["C", 0.8333, 0.5, 0.3817], ["C", 0.0, 0.8333, 0.3817], ["C", 0.0, 0.3333, 0.3817], ["H", 0.1667, 0.6667, 0.3572], ["H", 0.3333, 0.0, 0.3572], ["H", 0.1667, 0.1667, 0.3572], ["H", 0.3333, 0.5, 0.3572], ["H", 0.5, 0.8333, 0.3572], ["H", 0.5, 0.3333, 0.3572], ["H", 0.6667, 0.6667, 0.3572], ["H", 0.8333, 0.0, 0.3572], ["H", 0.6667, 0.1667, 0.3572], ["H", 0.8333, 0.5, 0.3572], ["H", 0.0, 0.8333, 0.3572], ["H", 0.0, 0.3333, 0.3572], ["Si", 0.9963, 0.4989, 0.9989], ["Si", 0.164, 0.8372, 0.0009], ["Si", 0.9998, 0.9988, 0.0001], ["Si", 0.165, 0.3352, 0.9983], ["Si", 0.3325, 0.6686, 0.9998], ["Si", 0.3331, 0.1709, 0.9999], ["Si", 0.4975, 0.5012, 0.9992], ["Si", 0.6664, 0.8365, 0.0002], ["Si", 0.4977, 0.0009, 0.9995], ["Si", 0.6613, 0.3309, 0.0003], ["Si", 0.8277, 0.6661, 0.9995], ["Si", 0.8332, 0.169, 0.9986], ["C", 0.1637, 0.6682, 0.013], ["C", 0.3324, 0.0026, 0.0141], ["C", 0.1647, 0.1679, 0.0136], ["C", 0.3313, 0.5005, 0.0137], ["C", 0.4992, 0.8354, 0.0142], ["C", 0.498, 0.3356, 0.0145], ["C", 0.6634, 0.6678, 0.014], ["C", 0.8348, 0.0027, 0.0134], ["C", 0.6656, 0.1661, 0.014], ["C", 0.8308, 0.5002, 0.0137], ["C", 0.9958, 0.8318, 0.0146], ["C", 0.9992, 0.3347, 0.0135], ["Si", 0.1657, 0.6667, 0.057], ["Si", 0.3335, 0.0007, 0.0574], ["Si", 0.1662, 0.1671, 0.0571], ["Si", 0.333, 0.4997, 0.057], ["Si", 0.4999, 0.8337, 0.0573], ["Si", 0.4995, 0.3339, 0.0574], ["Si", 0.6657, 0.6664, 0.0573], ["Si", 0.8339, 0.0008, 0.0571], ["Si", 0.6667, 0.1663, 0.0572], ["Si", 0.833, 0.5, 0.0571], ["Si", 0.9988, 0.8326, 0.0576], ["Si", 0.9998, 0.3334, 0.0569], ["C", 0.1667, 0.5, 0.0718], ["C", 0.3333, 0.8333, 0.0718], ["C", 0.1667, 1.0, 0.0718], ["C", 0.3333, 0.3333, 0.0718], ["C", 0.5, 0.6667, 0.0718], ["C", 0.5, 0.1667, 0.0718], ["C", 0.6667, 0.5, 0.0718], ["C", 0.8333, 0.8333, 0.0718], ["C", 0.6667, 1.0, 0.0718], ["C", 0.8333, 0.3333, 0.0718], ["C", 0.0, 0.6667, 0.0718], ["C", 0.0, 0.1667, 0.0718], ["Si", 0.1667, 0.5, 0.1151], ["Si", 0.3333, 0.8333, 0.1151], ["Si", 0.1667, 1.0, 0.1151], ["Si", 0.3333, 0.3333, 0.1151], ["Si", 0.5, 0.6667, 0.1151], ["Si", 0.5, 0.1667, 0.1151], ["Si", 0.6667, 0.5, 0.1151], ["Si", 0.8333, 0.8333, 0.1151], ["Si", 0.6667, 1.0, 0.1151], ["Si", 0.8333, 0.3333, 0.1151], ["Si", 0.0, 0.6667, 0.1151], ["Si", 0.0, 0.1667, 0.1151], ["C", 0.1667, 0.6667, 0.1295], ["C", 0.3333, 0.0, 0.1295], ["C", 0.1667, 0.1667, 0.1295], ["C", 0.3333, 0.5, 0.1295], ["C", 0.5, 0.8333, 0.1295], ["C", 0.5, 0.3333, 0.1295], ["C", 0.6667, 0.6667, 0.1295], ["C", 0.8333, 0.0, 0.1295], ["C", 0.6667, 0.1667, 0.1295], ["C", 0.8333, 0.5, 0.1295], ["C", 0.0, 0.8333, 0.1295], ["C", 0.0, 0.3333, 0.1295], ["Si", 0.1667, 0.6667, 0.1726], ["Si", 0.3333, 0.0, 0.1726], ["Si", 0.1667, 0.1667, 0.1726], ["Si", 0.3333, 0.5, 0.1726], ["Si", 0.5, 0.8333, 0.1726], ["Si", 0.5, 0.3333, 0.1726], ["Si", 0.6667, 0.6667, 0.1726], ["Si", 0.8333, 0.0, 0.1726], ["Si", 0.6667, 0.1667, 0.1726], ["Si", 0.8333, 0.5, 0.1726], ["Si", 0.0, 0.8333, 0.1726], ["Si", 0.0, 0.3333, 0.1726], ["C", 1.0, 0.5, 0.1869], ["C", 0.1667, 0.8333, 0.1869], ["C", 0.0, 0.0, 0.1869], ["C", 0.1667, 0.3333, 0.1869], ["C", 0.3333, 0.6667, 0.1869], ["C", 0.3333, 0.1667, 0.1869], ["C", 0.5, 0.5, 0.1869], ["C", 0.6667, 0.8333, 0.1869], ["C", 0.5, 1.0, 0.1869], ["C", 0.6667, 0.3333, 0.1869], ["C", 0.8333, 0.6667, 0.1869], ["C", 0.8333, 0.1667, 0.1869], ["Si", 1.0, 0.5, 0.2301], ["Si", 0.1667, 0.8333, 0.2301], ["Si", 0.0, 0.0, 0.2301], ["Si", 0.1667, 0.3333, 0.2301], ["Si", 0.3333, 0.6667, 0.2301], ["Si", 0.3333, 0.1667, 0.2301], ["Si", 0.5, 0.5, 0.2301], ["Si", 0.6667, 0.8333, 0.2301], ["Si", 0.5, 1.0, 0.2301], ["Si", 0.6667, 0.3333, 0.2301], ["Si", 0.8333, 0.6667, 0.2301], ["Si", 0.8333, 0.1667, 0.2301], ["C", 0.1667, 0.6667, 0.2446], ["C", 0.3333, 0.0, 0.2446], ["C", 0.1667, 0.1667, 0.2446], ["C", 0.3333, 0.5, 0.2446], ["C", 0.5, 0.8333, 0.2446], ["C", 0.5, 0.3333, 0.2446], ["C", 0.6667, 0.6667, 0.2446], ["C", 0.8333, 0.0, 0.2446], ["C", 0.6667, 0.1667, 0.2446], ["C", 0.8333, 0.5, 0.2446], ["C", 0.0, 0.8333, 0.2446], ["C", 0.0, 0.3333, 0.2446], ["H", 0.1667, 0.6667, 0.269], ["H", 0.3333, 0.0, 0.269], ["H", 0.1667, 0.1667, 0.269], ["H", 0.3333, 0.5, 0.269], ["H", 0.5, 0.8333, 0.269], ["H", 0.5, 0.3333, 0.269], ["H", 0.6667, 0.6667, 0.269], ["H", 0.8333, 0.0, 0.269], ["H", 0.6667, 0.1667, 0.269], ["H", 0.8333, 0.5, 0.269], ["H", 0.0, 0.8333, 0.269], ["H", 0.0, 0.3333, 0.269], ["O", 0.9814, 0.4854, 0.961], ["O", 0.5267, 0.8577, 0.8429], ["Sc", 0.6632, 0.0101, 0.9332], ["B", 0.1619, 0.089, 0.6849], ["O", 0.8712, 0.0468, 0.7149], ["O", 0.3583, 0.6967, 0.785], ["Sc", 0.4782, 0.803, 0.7471], ["Sc", 0.6753, 0.1603, 0.6906], ["Sc", 0.3369, 0.6808, 0.9201], ["Sc", 0.1769, 0.6495, 0.6936], ["B", 0.7675, 0.3921, 0.8128], ["O", 0.7413, 0.2626, 0.7995], ["Sc", 0.2293, 0.1616, 0.7446], ["O", 0.6847, 0.3322, 0.6646], ["O", 0.5575, 0.122, 0.844], ["O", 0.6739, 0.8445, 0.9628], ["O", 0.8129, 0.6596, 0.9619], ["O", 0.8161, 0.345, 0.9076], ["O", 0.1615, 0.8642, 0.963], ["O", 0.3801, 0.5199, 0.9045], ["O", 0.858, 0.5119, 0.7944], ["Sc", 0.6447, 0.6803, 0.9342], ["O", 0.2902, 0.1284, 0.6649], ["O", 0.7182, 0.5564, 0.9055], ["B", 0.9665, 0.0802, 0.8375], ["B", 0.1564, 0.4276, 0.7501], ["Sc", 0.2208, 0.4442, 0.8729], ["O", 0.913, 0.6792, 0.869], ["O", 0.2826, 0.8156, 0.8973], ["O", 0.543, 0.0668, 0.9021], ["O", 0.6391, 0.0106, 0.7277], ["O", 0.6427, 0.8805, 0.7843], ["O", 0.4967, 0.5038, 0.9609], ["Sc", 0.8715, 0.9713, 0.7846], ["Sc", 0.6538, 0.0497, 0.8152], ["Sc", 0.3424, 0.9789, 0.6929], ["O", 0.4934, 0.4877, 0.664], ["O", 0.3283, 0.6401, 0.6655], ["O", 0.4436, 0.3582, 0.729], ["Sc", 0.3858, 0.0667, 0.9297], ["Sc", 0.8594, 0.3585, 0.7602], ["B", 0.7831, 0.0667, 0.7353], ["O", 0.2159, 0.8436, 0.8364], ["O", 0.6793, 0.8361, 0.6641], ["O", 0.0442, 0.1546, 0.812], ["O", 0.824, 0.8061, 0.9005], ["O", 0.686, 0.4198, 0.7299], ["O", 0.6595, 0.7011, 0.8471], ["Sc", 0.5063, 0.6781, 0.8153], ["Sc", 0.2531, 0.3069, 0.8044], ["O", 0.1298, 0.5284, 0.9024], ["O", 0.844, 0.1423, 0.762], ["Sc", 0.1674, 0.6517, 0.8005], ["O", 0.8364, 0.6734, 0.6657], ["O", 0.4893, 0.6394, 0.7268], ["O", 0.1528, 0.987, 0.9196], ["O", 0.838, 0.1706, 0.6625], ["Sc", 0.006, 0.2579, 0.6934], ["Sc", 0.8281, 0.8543, 0.6909], ["O", 0.0212, 0.0122, 0.6659], ["Sc", 0.8023, 0.4769, 0.9394], ["O", 0.6529, 0.3266, 0.9633], ["O", 0.1657, 0.353, 0.6617], ["O", 0.8125, 0.7438, 0.7303], ["Sc", 0.775, 0.6345, 0.8241], ["Sc", 0.6196, 0.5748, 0.7461], ["Sc", 0.3559, 0.4722, 0.6941], ["O", 0.0143, 0.9848, 0.9617], ["O", 0.0011, 0.5053, 0.6642], ["O", 0.1642, 0.3363, 0.9607], ["Sc", 0.0026, 0.044, 0.9036], ["Sc", 0.6953, 0.8723, 0.8727], ["O", 0.7157, 0.4145, 0.8392], ["O", 0.0463, 0.9947, 0.7613], ["O", 0.3332, 0.1779, 0.9624], ["O", 0.341, 0.4685, 0.833], ["Sc", 0.1046, 0.6743, 0.8723], ["O", 0.1266, 0.2676, 0.9024], ["O", 0.1684, 0.4602, 0.719], ["O", 0.1921, 0.8196, 0.6644], ["O", 0.4456, 0.2519, 0.9052], ["O", 0.5021, 0.1745, 0.7153], ["O", 0.2125, 0.3441, 0.7609], ["O", 0.2945, 0.1564, 0.7897], ["O", 0.1714, 0.2072, 0.7028], ["Sc", 0.993, 0.3365, 0.9294], ["O", 0.8212, 0.0537, 0.9022], ["O", 0.0771, 0.465, 0.769], ["O", 0.028, 0.0407, 0.8591], ["O", 0.1336, 0.7989, 0.7769], ["B", 0.8202, 0.6799, 0.8905], ["O", 0.8192, 0.0327, 0.835], ["Sc", 0.4119, 0.9374, 0.8626], ["Sc", 0.6271, 0.2719, 0.8813], ["B", 0.1072, 0.9429, 0.9488], ["O", 0.8356, 0.169, 0.9608], ["O", 0.6105, 0.5887, 0.7905], ["Sc", 0.3343, 0.342, 0.931], ["O", 0.9168, 0.836, 0.8086], ["O", 0.5619, 0.8045, 0.9097], ["O", 0.1388, 0.5566, 0.8421], ["O", 0.3333, 0.6732, 0.9631], ["O", 0.0047, 0.6306, 0.7186], ["O", 0.8556, 0.3116, 0.7142], ["O", 0.5068, 0.0155, 0.6635], ["B", 0.5421, 0.3126, 0.7238], ["Sc", 0.1387, 0.9429, 0.8063], ["O", 0.326, 0.8194, 0.7197], ["Sc", 0.0284, 0.8076, 0.7406], ["Sc", 0.8396, 0.5073, 0.6914], ["O", 0.4962, 0.0034, 0.9618], ["O", 0.1633, 0.987, 0.7092]]}, "definitions": "The barrier for holes is the channel's valence edge less the insulator's, and that for electrons is the insulator's conduction edge less the channel's. By our own rule, the glass's valence edge passes over one filled level for every 20 anions, which in oxides usually puts it 0.2 to 0.7 eV under the highest, and with nitrogen can put it further. Its conduction edge passes over up to as many empty levels that are spread over fewer than ten atoms.", "run_times": ["r²SCAN and HSE06 on the channel's crystal (8 atoms): 8 s on 16 vCPUs (Intel Xeon).", "melt, quench and vibrations of the glass with PET-MAD, 6 runs (110 atoms): 2,205 to 3,128 s each on 4 vCPUs (AMD EPYC).", "r²SCAN relaxation of the glass in the DFT code, 6 runs (110 atoms): 104 to 653 s each on 16 vCPUs (AMD EPYC, Intel Xeon).", "levels of the glass in the DFT code, once with HSE06 and twice with dielectric-dependent PBE0, 6 runs (110 atoms): 317 to 787 s each on 16 vCPUs (AMD EPYC, Intel Xeon).", "melt and quench of the insulator on the channel with PET-MAD, 10 runs (280 atoms): 692 to 1,556 s each on 16 vCPUs (AMD EPYC, Intel Xeon).", "r²SCAN relaxation of the stack in the DFT code, 10 runs (376 atoms): 175 to 470 s each on 16 vCPUs (Intel Xeon)."]}